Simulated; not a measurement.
{"formula": "TiSb", "space_group": "P6_3/mmc", "property": "electron–phonon coupling and superconductivity", "method": {"name": "An attempt at harmonic phonons and their coupling to the electrons by linear response in r²SCAN, without spin–orbit coupling, and then at the isotropic Eliashberg equations, with an assumed μ* of 0.13, the conventional value (arXiv:cond-mat/9604124), which we take at the phonons' root mean square energy", "program": "dft", "known_error": "In our tests on 39 superconductors it gave 0.3 to 5.5 times the measured transition temperature, and typically 1.3 times, on 20 its λ was typically 1.5 times the value inferred from experiment, and a few metals that hardly superconduct, or don't, got transitions of up to 12 K."}, "notes": ["With an eighth of the points on the mesh for the Fermi surface, λ comes out within 1%. The full mesh's density of states is within 3% of the converged one. The phonons' own mesh wasn't refined. At q = (0.5, 0, 0) and q = (0.5, 0, 0.5) in the reciprocal axes of the cell that is given, where a distortion would double the primitive cell, the phonons are merely interpolated, so an instability there could be missed."], "caution": "Some of these results are doubtful; see the notes after them.", "values": {"electron_phonon_coupling_lambda": null, "superconducting_temperature_K": null}, "structure": {"cell": {"a": 4.048, "c": 6.216}, "sites": [["Ti", "2a", 0, 0, 0], ["Sb", "2c", "1/3", "2/3", 0.25]], "relaxed_in": "r²SCAN", "starting_structure": "a measured one from the Crystallography Open Database"}, "ground_state": {"method": "r²SCAN", "program": "dft", "energy_above_hull_meV_per_atom": 0, "magnetic_order": "antiferromagnetic", "kind_of_order_is_decided_in_this_method": false}, "notes_on_the_results": {"notes": ["No value is given. The ground state has moments, which a run in PBEsol didn't keep, and this calculation is of the crystal without them.", "The run's numbers follow all the same. They may be far off.", "The DFT code relaxed the crystal again in r²SCAN, where its volume is 0.1% smaller. Linear response gave its harmonic phonons and their coupling to the electrons, on a mesh that stands for a supercell 12 Å wide. The electrons' smearing of 0.4 eV, with which the phonons were calculated, can hide a weak charge-density wave. For the sums over the Fermi surface, the phonons and their coupling were interpolated onto a much denser mesh.", "Coupling: λ = 0.25, with 0.84 states per eV per atom at r²SCAN's Fermi level. The density of states is averaged over much less than 0.1 eV, and a mean over that range differs from it. The phonons that couple have a logarithmic mean of 16.6 meV and a root mean square of 20.9 meV, so λ⟨ω²⟩ = 109 meV². That product goes inversely as the mass of the atoms that move, so it weighs light atoms most, and compares the strength of scattering only between crystals of like masses. The highest phonon is 30.7 meV.", "Phonons under 16.8 meV give half of λ. By wavevector, the 25% of the zone that couples most strongly gives half. The three lowest of the 12 branches give 39%. By the atoms that move, Ti gives 0.13 and Sb gives 0.12.", "Transition: the isotropic Eliashberg equations give none down to 0.1 K with an assumed repulsion of μ* = 0.13, or even 0.10.", "The coupling makes the electrons 1 + λ = 1.25 times as heavy, and with that their heat capacity over the temperature is γ = 4.96 mJ/(mol K²) per formula unit. The bands alone give a plasma energy of E = 2.9 eV and a Fermi speed of v = 0.29 × 10⁶ m/s, in the mean over directions. With no isotropic transition, no gap, penetration depth or coherence length is given.", "The remaining notes are on the crystal's structure and ground state.", "Only estimates put some other structures of this formula higher, so one may still be lower. They rest partly on a stored DFT result in the DFT code's r²SCAN+rVV10, shifted by a fit to the scale of the DFT code's r²SCAN, and partly on structures that a learned potential relaxed, and DFT didn't.", "The magnetic order is undecided, since the lowest states are too close to rank with confidence. DFT often gives a metal weak moments that the real one lacks, so this one's may not be real."]}, "run_times": {"this_property": ["r²SCAN single point (4 atoms, 144 k-points): 4 s on 4 vCPUs (Intel Xeon Platinum 8488C).", "r²SCAN relaxation (4 atoms, 486 k-points, 4 steps): 6 s on 4 vCPUs (AMD EPYC).", "r²SCAN relaxation (4 atoms, 2,816 k-points, 4 steps): 8 s on 16 vCPUs (AMD EPYC).", "r²SCAN DFPT electron–phonon coupling with its ground state, Boltzmann resistivity and Eliashberg equations (4 atoms, 486 k-points, 18-point q-mesh, 9,216-point fine k- and q-mesh): 8.7 min on 16 vCPUs (Intel Xeon).", "Together these used 2.4 vCPU-hours."]}}